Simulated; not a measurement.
{"property": "capture of carriers at a defect's level", "host": "wurtzite AlN", "formula": "AlN", "space_group": "P6_3mc", "defect": "Hg on a site of Al", "symbol": "Hg_Al", "level": "(+1/0)", "series": ["Capture at the levels of Hg_Al in wurtzite AlN", "Capture at the (+1/0) level of Hg_Al in wurtzite AlN, alone and with a neighbouring defect", "Capture at the (+1/0) level of defects on a site of Al in wurtzite AlN", "Capture at the (+1/0) level of Hg on a cation's site, in several hosts"], "method": "Every value is calculated by DFT, and not measured, in our plane-wave PAW DFT code. Each is under its method's name: the screened hybrid HSE06; DD-r²SCAN, which is r²SCAN with a share of 1/ε∞ = 0.236 of unscreened exact exchange; the middle-range hybrid HISS; or plain r²SCAN, whose gap is too narrow. The cell has 160 sites, on r²SCAN's lattice, with one mean-value k-point and smooth cutoffs centred on 480 eV (HSE06 and HISS) and 510 eV (DD-r²SCAN and r²SCAN). Each charge's start came from a search of many sites, shapes and spins in r²SCAN and HSE06. HSE06 relaxed those starts. To find two states that a downhill path joins, one charge's structure is then given the other charge and relaxed. Each method relaxed both states at those spins, and followed each along the line through the minima, with closed shells kept unpolarised. Lower electronic states were searched for at both minima's structures, and not at the other points. The points take a looser SCF tolerance than the default, which moved a test's energy by under 0.2 meV. Where the carrier leaves its orbital on the defect, the difference of the two curves is extended as a straight line. Levels have Kumagai and Oba's correction (Phys. Rev. B 89, 195205), and count from that method's own band edges. The ions beyond the cell are added, as a second vibration that a point charge displaces, to the relaxation energies, Huang–Rhys factors, light, barriers and cross-sections. Cross-sections follow Alkauskas, Yan and Van de Walle (Phys. Rev. B 90, 075202), on each method's anharmonic curves. All take HSE06's electron–phonon coupling with the bands within 26 meV of the edge, uncorrected for the cell's charge, and a point charge's Sommerfeld factor at HSE06's harmonic mean mass. That analysis is by our own code. There is no spin–orbit coupling, dispersion term, vibrational entropy or narrowing of the gap by vibrations.", "lab_check": {"result": "This kind missed most of the marks that were set before it was compared with measurements. Only its levels passed. The figures are HSE06's, mostly for Si, Ge and GaN, and no gate oxide or silicon nitride was checked.", "levels": "Passed in HSE06 and DD-r²SCAN, and missed in the other two. 55 of 57 were found, and missed by 0.13 eV on average (10% of the gap), and by up to 0.67. DD-r²SCAN's missed by 0.13, HISS's by 0.18 and r²SCAN's by 0.28. Differences within a host missed by 0.14 eV, which is 90% of their mean size, though those over 0.2 eV had the right sign in 93% of pairs. The only three in oxides (Ga₂O₃ and ZnO) were all about 0.4 eV too shallow (34 to 71% of their depth). HSE06's gaps of GaN and AlN are 8% too narrow, and the other hybrids' 5 to 16% too wide. Oxides' gaps may be further off.", "relaxation_energies": "Missed. 20 were too large by 0.17 eV on average (53% of the measured mean), as an offset and not a factor, and the other hybrids' were larger still. In GaN about 0.07 eV of that comes from how the measured ones are defined. Changes within a host were good to 28%, and those over 0.1 eV had the right sign in 96% of pairs. Ten phonon energies were 37% too low, largely as they leave out the ions beyond the cell.", "light": "Missed. All 16 energies were too low, by 0.45 eV on average (17%; DD-r²SCAN's missed by 12% and HISS's by 11%) and by up to 1.3 in ZnO, though changes over 0.2 eV within a host all had the right sign. Ten widths in GaN were within 11% on average, but their order was unreliable.", "cross_sections": "Missed badly. 30 of 44 got a value. The 16 that release under three times their relaxation energy were off by a median factor of 10, and by up to 10⁵. The other 14 were off by a median factor of about 6,000, and by up to 10¹⁰ or more, nearly all too low, as were all 7 at attractive centres.", "barriers": "Missed. The cross-sections' own had a value for only 11, which missed by 0.02 eV on average, or as much as their size. Of the 16 classical barriers on the curves, 8 were under 0.1 eV, and the rest were 0.12 to 2.3 eV. So a high barrier or a small cross-section here doesn't show that the real capture is slow."}, "known_error": "A random sample, of 69 levels of 25 defects, was repeated in HSE06 in a cell about twice as large, at one k-point. In gaps over 2 eV the levels moved by 0.3% of the gap on average, the relaxation energies by 1.5% of their mean and the barriers by 5% of theirs. In narrower gaps those were 1.3%, 7% and 27%, the last mostly in a few cases. Cross-sections typically moved under twofold, but at worst by over 10⁵ (in Ge). By the later, fuller set of those repeats, about one in nine distances between the minima, and one in seven Huang–Rhys factors, moved by 10% or more. Searching 26 crossings in all coordinates changed their barriers by about 20% of their mean, and lowered 5 by over 0.1 eV. In a small cell, VASP's HSE06 repeated 172 sums of the two relaxation energies to 0.3% of their mean in the wider gaps, and to 0.5% in the narrower. In one more it ended in another electronic state, and was 55% higher. A barrier that rests on an extended curve is rough. Searching 47 defects again, with three times the random moves, found a state that was over 0.1 eV lower at 5 of their 154 stable charges (3%), all in oxides.", "definitions": "Q is the mass-weighted distance along the straight line from the higher charge's minimum (x = 0) to the lower's (x = 1). A charge's relaxation energy is its energy at the other's structure above its own minimum. Its phonon energy is from the cell's curvature along Q about that minimum, and its Huang–Rhys factor counts the phonons in its relaxation. A barrier on the curves is the least classical energy at which the two states meet, with the carrier at its band's edge. Tunnelling or a crossing off the line can make a real activation energy far lower, and a repulsive centre's field adds to it. Marcus's is (released − λ)²/4λ, for the mean relaxation energy λ, where the two are within twofold. A capture is inverted if it releases more than the final charge's relaxation energy. Light's energies are vertical ones, between the level and that band's edge. They're given where they lie in the gap and both charges keep the carrier on the defect, and don't show that it glows. A width is at half height, for a Gaussian. It takes one vibration along the line for all those in the cell, and so is narrower than they would give wherever soft and stiff ones both take part. A cross-section is for direct capture by many phonons alone, into one final structure, and is the coefficient over √(3kT/m), with the density-of-states mass. It leaves out capture through excited or hydrogen-like states, other vibrations, Auger capture and light, so a real one can be far larger. The carrier is taken to be in its band, though many oxides trap holes by themselves. A host's atom between the sites, with an empty site beside it, has sometimes just swung aside by about 1 Å, with its bonds whole. A small v is a vacancy.", "band_gap_eV": {"HSE06": 5.59, "DD-r²SCAN": 6.65, "HISS": 6.62, "r²SCAN": 4.91}, "level_above_valence_band_eV": {"HSE06": 0.58, "DD-r²SCAN": 1.06, "HISS": 0.94, "r²SCAN": 0.2}, "distance_between_the_minima_u½Å": {"HSE06": 2.05, "DD-r²SCAN": 2.45, "HISS": 2.67, "r²SCAN": 1.66}, "longest_move_of_an_atom_Å": {"HSE06": 0.13, "DD-r²SCAN": 0.16, "HISS": 0.17, "r²SCAN": 0.1}, "part_of_each_relaxation_energy_from_ions_beyond_the_cell_eV": 0.2, "states": [{"charge": 1, "net_spin_μB": 2, "structure_in_HSE06": "One Hg lies on a 4-fold site of Al, with 4 N at 2.10 to 2.26 Å.", "relaxation_energy_eV": {"HSE06": 0.49, "DD-r²SCAN": 0.56, "HISS": 0.61, "r²SCAN": 0.41}, "phonon_energy_meV": {"HSE06": 24, "DD-r²SCAN": 22, "HISS": 22, "r²SCAN": 25}, "Huang_Rhys_factor": {"HSE06": 14.0, "DD-r²SCAN": 18.0, "HISS": 21.0, "r²SCAN": 10.0}}, {"charge": 0, "net_spin_μB": 1, "structure_in_HSE06": "One Hg lies on a 4-fold site of Al, with 4 N at 2.16 to 2.27 Å.", "relaxation_energy_eV": {"HSE06": 0.56, "DD-r²SCAN": 0.65, "HISS": 0.73, "r²SCAN": 0.46}, "phonon_energy_meV": {"HSE06": 28, "DD-r²SCAN": 26, "HISS": 26, "r²SCAN": 29}, "Huang_Rhys_factor": {"HSE06": 15.0, "DD-r²SCAN": 19.0, "HISS": 22.0, "r²SCAN": 11.0}}], "electron_capture": {"reaction": "Hg_Al(+1) + e⁻ → Hg_Al(0)", "centre": "attractive", "energy_released_eV": {"HSE06": 5.02, "DD-r²SCAN": 5.58, "HISS": 5.68, "r²SCAN": 4.71}, "barrier_rests_on_an_extended_curve_in": "HSE06, DD-r²SCAN, HISS and r²SCAN", "barrier_on_the_curves_eV": {"HSE06": "over 2.5", "DD-r²SCAN": "over 2.5", "HISS": "over 2.5", "r²SCAN": "over 2.5"}, "Marcus's_barrier_eV": {"HSE06": "over 2.5", "DD-r²SCAN": "over 2.5", "HISS": "over 2.5", "r²SCAN": "over 2.5"}, "emitted_light_eV": {"HSE06": 4.46, "DD-r²SCAN": 4.93, "HISS": 4.95, "r²SCAN": 4.25}, "its_width_at_0_K_eV": {"HSE06": 0.42, "DD-r²SCAN": 0.43, "HISS": 0.45, "r²SCAN": 0.41}, "absorbed_light_that_frees_the_carrier_eV": {"HSE06": 5.51, "DD-r²SCAN": 6.14, "HISS": 6.29}, "doubts_on_the_cross_section": "In HSE06 the capture releases over three times its relaxation energy, where one vibration gives far too little, and other routes usually take over. An attractive centre often captures much faster through its hydrogen-like states.", "direct_multiphonon_cross_section_at_300_K_cm²": {"HSE06": "under 1e-24", "DD-r²SCAN": "under 1e-24", "HISS": "under 1e-24", "r²SCAN": "under 1e-24"}, "in_HSE06": {"coupling_eV_per_u½Å": 0.025, "coupling_taken_at": "Hg_Al(0)", "Sommerfeld_factor_at_300_K": 11.0}}, "hole_capture": {"reaction": "Hg_Al(0) + h⁺ → Hg_Al(+1)", "centre": "neutral", "energy_released_eV": {"HSE06": 0.58, "DD-r²SCAN": 1.06, "HISS": 0.94, "r²SCAN": 0.2}, "barrier_rests_on_an_extended_curve_in": "HSE06, DD-r²SCAN and HISS", "barrier_on_the_curves_eV": {"HSE06": 0.0, "HISS": 0.07, "r²SCAN": 0.03}, "Marcus's_barrier_eV": {"HSE06": 0.0, "DD-r²SCAN": 0.09, "HISS": 0.03, "r²SCAN": 0.03}, "emitted_light_eV": {"HSE06": 0.08, "DD-r²SCAN": 0.5, "HISS": 0.33}, "its_width_at_0_K_eV": {"DD-r²SCAN": 0.4}, "absorbed_light_that_frees_the_carrier_eV": {"HSE06": 1.13, "DD-r²SCAN": 1.72, "HISS": 1.67, "r²SCAN": 0.65}, "doubts_on_the_cross_section": "The coupling along the line is very weak, as it is where symmetry forbids it, so other vibrations, or a band just past the edge, may carry the capture.", "direct_multiphonon_cross_section_at_300_K_cm²": {"HSE06": 3.8e-17, "DD-r²SCAN": 3.6e-18, "HISS": 1.8e-17, "r²SCAN": 1.2e-17}, "its_range_among_the_hybrids_in_decades": 1.0, "in_HSE06": {"coupling_eV_per_u½Å": 0.0016, "coupling_taken_at": "Hg_Al(+1)", "Sommerfeld_factor_at_300_K": 1.0, "coefficient_at_300_K_cm³_per_s": 3.5e-10, "cross_section_cm²": {"150 K": 5.4e-17, "450 K": 3.1e-17}, "its_activation_energy_near_300_K_eV": -0.01}}, "agreement_between_methods": {"the_level_lies": {"in the gap's lower half": "HSE06, DD-r²SCAN, HISS and r²SCAN"}, "the_lower_barrier_on_the_curves_is": {"the hole's": "HSE06, DD-r²SCAN, HISS and r²SCAN"}, "the_electron's_capture_is": {"inverted": "HSE06, DD-r²SCAN, HISS and r²SCAN"}, "the_hole's_capture_is": {"inverted": "HSE06, DD-r²SCAN and HISS", "not inverted": "r²SCAN"}, "range_of_λ_among_the_hybrids_as_percent_of_its_mean": 24}, "atoms_in_HSE06": {"orbital_that_takes_the_carrier": "By Löwdin's projections at x = 0.5 and one k-point, which can make like atoms differ, it has 39% on N4 (mostly p), 15% on N2 (mostly p), 10% on Hg1 (mostly d) and 9% on N1 (mostly p), and 3% on the half of the atoms that is furthest from the defect.", "bonds_and_near_distances_that_change_most_Å_from_+1_to_0": ["N4–Hg1 2.262 → 2.159", "N1–Hg1 2.096 → 2.158", "N2–Hg1 2.101 → 2.158", "N4–Al2 1.891 → 1.835", "Al3–N4 1.890 → 1.836", "Al1–N4 1.919 → 1.871"], "columns": "atom | place at x = 0, in Å from the defect's middle | move to x = 1, in Å | moments at x = 0 and 1, in μB | Bader charges likewise", "nearest_atoms": ["Hg1 | 0.00 0.00 0.00 | -0.11 -0.07 0.01 | 0.23 0.12 | 0.77 0.71", "N1 | -0.16 2.01 -0.58 | 0.05 0.00 0.00 | 0.13 0.05 | -2.04 -2.15", "N2 | 1.66 -1.15 -0.58 | 0.02 0.04 0.00 | 0.17 0.05 | -2.02 -2.15", "N3 | -0.12 -0.08 2.25 | 0.01 0.01 0.03 | 0.46 0.46 | -1.85 -1.86", "N4 | -1.89 -1.10 -0.59 | -0.02 -0.01 0.01 | 0.49 0.05 | -1.82 -2.16", "Al1 | -1.69 -0.99 -2.50 | -0.01 0.00 0.06 | 0.02 0.01 | 2.48 2.48", "Al2 | -3.28 -0.04 0.11 | 0.02 -0.04 -0.02 | 0.02 0.00 | 2.48 2.49", "Al3 | -1.67 -2.85 0.11 | -0.02 0.03 -0.02 | 0.02 0.00 | 2.48 2.49", "N5 | -4.78 -0.97 -0.51 | -0.03 0.01 0.00 | 0.04 0.00 | -2.45 -2.48"]}, "curves_in_HSE06": {"columns": "x | Q in u½Å | the cell's energy in eV above its own minimum, of Hg_Al(+1) | of Hg_Al(0). Brackets mark a point that the curve leaves out, as one charge's electrons are changing their state there or before it, and a dash one that wasn't obtained.", "points": ["-3.06 | -6.28 | 2.599 | –", "-2.23 | -4.58 | 1.396 | –", "-1.45 | -2.97 | 0.594 | –", "-0.69 | -1.41 | 0.137 | (0.807)", "0.00 | 0.00 | 0.000 | 0.356", "0.25 | 0.51 | 0.018 | 0.206", "0.50 | 1.03 | 0.074 | 0.093", "0.75 | 1.54 | 0.167 | 0.024", "1.00 | 2.05 | 0.294 | 0.000", "1.61 | 3.31 | (0.598) | 0.150", "2.21 | 4.54 | – | 0.615", "2.80 | 5.75 | – | 1.416", "3.40 | 6.98 | – | 2.618"]}, "host_crystal": {"primitive_cell_Å": ["3.1071 0.0000 0.0000", "-1.5536 2.6908 0.0000", "0.0000 0.0000 4.9789"], "supercell_matrix": [[-4, 0, 0], [1, -2, 2], [2, 5, 0]], "nearest_image_Å": 12.4, "means_over_directions_in_r²SCAN": {"optical_permittivity": 4.24, "static_permittivity": 8.23, "mean_longitudinal_optical_phonon_meV": 113}, "masses_of_one_band_and_valley_in_HSE06": {"electron": {"density_of_states": 0.3, "harmonic_mean": 0.3}, "hole": {"density_of_states": 1.6, "harmonic_mean": 0.64}}}, "run_times": ["HSE06 relaxation and search for lower electronic states in our DFT code, 3 runs (160 atoms): 16 to 21 s each on one H200.", "HSE06 in our DFT code: both charges' relaxations, the points of both curves, and the searches for lower electronic states (160 atoms): 124 s on one H200.", "HSE06 relaxation of the perfect supercell, and band edges in the primitive cell, in our DFT code (160 atoms): 16 s on one H200.", "HSE06 electron–phonon couplings with the band edges in our DFT code (160 atoms): 97 s on one H200.", "DD-r²SCAN in our DFT code: both charges' relaxations, the points of both curves, and the searches for lower electronic states (160 atoms): 161 s on one H200.", "DD-r²SCAN relaxation of the perfect supercell, and band edges in the primitive cell, in our DFT code (160 atoms): 17 s on one H200.", "HISS in our DFT code: both charges' relaxations, the points of both curves, and the searches for lower electronic states (160 atoms): 193 s on one H200.", "HISS relaxation of the perfect supercell, and band edges in the primitive cell, in our DFT code (160 atoms): 34 s on one H200.", "r²SCAN in our DFT code: both charges' relaxations, the points of both curves, and the searches for lower electronic states (160 atoms): 351 s on 32 vCPUs (AMD EPYC).", "r²SCAN relaxation of the perfect supercell, and band edges in the primitive cell, in our DFT code (160 atoms): 12 s on one H200."]}